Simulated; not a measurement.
{"formula": "La2Rh4SnSb3", "space_group": "P-4m2", "property": "relaxed structure and formation energy", "method": {"name": "r²SCAN", "program": "dft", "known_error": "On compounds other than oxides and halides in our tests, it missed measured formation enthalpies by 0.06 eV per atom and volumes by 1.6% on average. Its competing phases and elements may have used any of our builds. Put on one zero, their energies agreed within 0.13 meV per atom in nine of ten, but about one magnetic run in fifty ended in another state."}, "notes": ["A learned potential took the relaxation's first steps, and DFT finished it. No distortion of lower symmetry was looked for, except any that an order of spins or orbitals brings, so the crystal may be unstable against one.", "The values with spin–orbit coupling rest on a further run, with no atom moved and the spins started along c. All the others leave it out.", "The hull is built from a list of measured and predicted phases of these elements, in the same method. Most of those were relaxed by a learned potential and then loosely by DFT, which in a few left the potential's cell as it was.", "In our tests the cohesive energies of 22 transition metals missed by 0.4 eV per atom on average, and a compound carries its elements' errors in proportion.", "The states at the Fermi level are averaged over about 0.1 eV.", "A label such as Rh1 counts that element's sites, in the structure's order.", "Our list of phases has no other structure of this formula, so none was compared.", "r²SCAN puts grey tin, the reference for Sn, about 0.1 eV per atom too far below white tin, the metal (against the real difference in Mehl et al., arXiv:2010.07168). So a metal's formation energy can be about 0.1 eV too high for each Sn atom, as our fit to measured intermetallics also finds, with a wide scatter. That changes its energy above the hull only where elemental Sn is a competing phase.", "The magnetic orders were compared without spin–orbit coupling, which is strong on Rh, and can change which is lowest."], "caution": "Some of these results are doubtful; see the notes after them.", "values": {"formation_energy_eV_per_atom": -0.932, "energy_above_hull_meV_per_atom": 0, "cohesive_energy_eV_per_atom": 4.98, "band_gap_eV": 0.0, "states_at_fermi_level_per_eV_per_atom": 0.52, "unenhanced_sommerfeld_coefficient_mJ_per_K2_per_mol_of_atoms": 1.23, "density_g_per_cm3": 8.97, "volume_Å3_per_atom": 21.72, "magnetic_order": "ferromagnetic", "kind_of_order_is_decided_in_this_method": false, "net_moment_μB_per_formula_unit": 0.82, "formation_energy_with_spin_orbit_eV_per_atom": -0.927, "band_gap_with_spin_orbit_eV": 0.0, "states_at_fermi_level_with_spin_orbit_per_eV_per_atom": 0.53, "dimensions_of_bonding": 3, "is_polar": false, "nearest_neighbours_Å": {"Rh–Sb": 2.58, "Rh–Sn": 2.63, "La–Sb": 3.43}, "neighbours": {"La": "6 Sb (4 at 3.43 and 2 at 3.50 Å), 8 Rh at 3.47 Å and 2 Sn at 3.50 Å [1 more Sb at 4.02 Å]", "Rh1 and Rh2": "4 Sb at 2.65 Å, 4 Rh at 3.20 Å and 4 La at 3.47 Å", "Rh3": "3 Sb (1 at 2.58 and 2 at 2.63 Å), 2 Sn at 2.63 Å and 4 La at 3.47 Å", "Sn": "4 Rh at 2.63 Å, 4 Sb at 3.20 Å and 4 La at 3.50 Å [distorted cuboctahedron]", "Sb1": "4 Rh at 2.63 Å, 4 Sn at 3.20 Å and 4 La at 3.50 Å [distorted cuboctahedron]", "Sb2": "5 Rh (1 at 2.58 and 4 at 2.65 Å) and 4 La at 3.43 Å [1 more La at 4.02 Å]"}, "lowest_mixture_of_other_formulas": [{"formula": "LaRh2Sb2", "space_group": "P4/nmm", "share_of_atoms": 0.5, "formation_energy_eV_per_atom": -0.944, "structure_is_by_analogy": true}, {"formula": "LaRh2SnSb", "space_group": "P4/nmm", "share_of_atoms": 0.5, "formation_energy_eV_per_atom": -0.91, "structure_is_from": "OQMD"}], "energy_above_that_mixture_meV_per_atom": -5}, "structure": {"cell": {"a": 4.525, "c": 10.608}, "sites": [["La", "2g", 0, 0.5, 0.2482], ["Rh", "1a", 0, 0, 0], ["Rh", "1b", 0.5, 0.5, 0], ["Rh", "2g", 0, 0.5, 0.6261], ["Sn", "1c", 0.5, 0.5, 0.5], ["Sb", "1d", 0, 0, 0.5], ["Sb", "2g", 0, 0.5, 0.8694]], "relaxed_in": "r²SCAN", "before_relaxation": {"source": "a calculated one from the Alexandria database", "space_group": "P-4m2", "cell": {"a": 4.543, "c": 10.669}, "sites": [["La", "2g", 0, 0.5, 0.2484], ["Rh", "1a", 0, 0, 0], ["Rh", "1b", 0.5, 0.5, 0], ["Rh", "2g", 0, 0.5, 0.6277], ["Sn", "1c", 0.5, 0.5, 0.5], ["Sb", "1d", 0, 0, 0.5], ["Sb", "2g", 0, 0.5, 0.8698]]}}, "notes_on_the_results": {"notes": ["The formation energy is relative to double hcp La, fcc Rh, grey Sn and rhombohedral Sb.", "The relaxed crystal is itself among the listed phases, one from Alexandria.", "The magnetic order is undecided, since the lowest states are too close to rank with confidence. DFT often gives a metal weak moments that the real one lacks, so this one's may not be real."]}, "run_times": {"relaxation_and_ground_state": ["The learned potential PET-MAD, first guess at the structure, which DFT may not use (10 atoms): 16 s on 4 vCPUs (AMD EPYC).", "r²SCAN single point, 6 runs: from 9 s (10 atoms, 144 k-points, light settings) to 41 s (20 atoms, 72 k-points, spin-polarised, light settings) on 4 vCPUs, summing to 2.2 min.", "r²SCAN single point, 2 runs (spin-polarised): 28 s (10 atoms, 512 k-points) and 80 s (20 atoms, 256 k-points) on 16 vCPUs.", "r²SCAN relaxation (10 atoms, 192 k-points, spin-polarised, 5 steps): 26 s on 16 vCPUs (AMD EPYC).", "r²SCAN single point, 4 runs (spin-polarised, light settings): from 60 s (10 atoms, 144 k-points) to 26 min (40 atoms, 36 k-points) on 4 vCPUs, summing to 33 min.", "r²SCAN single point, 4 runs (spin-polarised, light settings): from 66 s to 3.7 min (both of those: 20 atoms, 72 k-points) on 16 vCPUs, summing to 7.6 min.", "r²SCAN single point with band energies (10 atoms, 512 k-points, bands at 121 k-points, spin-polarised): 53 s on 16 vCPUs (AMD EPYC).", "r²SCAN single point with density of states (10 atoms, 147 k-points, 1,176-point k-mesh for the density of states, spin-polarised): 50 s on 4 vCPUs (Intel Xeon 6975P-C).", "r²SCAN+SOC single point with density of states (10 atoms, 147 k-points, 1,176-point k-mesh for the density of states): 2.3 min on 16 vCPUs (AMD EPYC).", "Together these used 5.9 vCPU-hours."]}}